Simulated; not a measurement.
{"material": "YGa₀.₅Sc₀.₅O₃/PbSn₀.₂₅Ti₀.₇₅O₃ on SrTiO₃(001)", "family": "junctions of perovskite oxides", "design": {"substrate": "SrTiO3", "face": "001", "first": "YGa0.5Sc0.5O3", "second": "PbSn0.25Ti0.75O3"}, "junction": "YGa₀.₅Sc₀.₅O₃/PbSn₀.₂₅Ti₀.₇₅O₃ on SrTiO₃(001)", "structure": "perovskite", "substrate": "SrTiO₃", "face": "(001)", "method": {"program": "dft", "version": "0.2.0 for most permittivities and relaxations of superlattices", "settings": "PAW at 520 eV. Each layer is relaxed in r²SCAN as a strained bulk crystal. Its band edges are those of a dielectric-dependent hybrid, which is PBE0 with its share of exact exchange set once to the inverse of the layer's electronic permittivity in r²SCAN. r²SCAN adds the shifts from a finer k-mesh and from spin–orbit coupling. The potentials at the atoms of an r²SCAN superlattice line up the two layers, whose middles are held while the interfaces relax, and the barriers are the mean of its two interfaces'."}, "check_against_measurements": {"summary": "The barrier for holes was compared with five measured junctions (Schafranek et al., 2011; Treske et al., 2015; Baniecki et al., 2017; Kim et al., 2019; Hoffmann et al., 2026), which are too few for a verdict. Two of the five are photoemission values that their authors think 0.3 and 0.4 eV too small, and two more junctions were left out since laboratories disagree. Its mean error was 0.58 eV in a value, more than the measured values' mean size of 0.34 eV, and 0.43 eV in a change between two junctions, which beats predicting no change (0.73 eV) only through one of the five. Two barriers calculated as 1.1 eV were measured as 0.16 and 0.30 eV, and one calculated as −0.54 eV as 0.15 eV. HSE06, which hadn't been chosen beforehand, did better on the same five, with 0.37 eV in a value and 0.16 eV in a change. The barrier for electrons did worse than predicting no change, with a mean error of 1.2 eV on six junctions, whose values were derived from valence offsets and gaps, or from tunnelling fits that their authors call underestimates (Kim et al., 2017 and 2019; Cho et al., 2021). Alloys and the gaps are unchecked.", "properties": {"barrier for holes": {"bar": "missed, with too few cases, an error in a change of 0.43 eV, against a bar of 0.35 and 0.73 for predicting no change, and an error in a value of 0.58 eV, against a bar of 0.17", "least_change_taken_as_resolved": "0.75 eV"}}, "failed": {"barrier for electrons": "an error in a change of 0.83 eV, against a bar of 0.13 and 0.27 for predicting no change"}}, "warnings": "An alloy is one small ordered cell, the interfaces are undoped, and the atoms don't vibrate. Whether a layer could be grown, or would relax its strain, separate or take another structure, is untested. Each bulk layer keeps a centre of inversion, so a ferroelectric is calculated unpolarised. The superlattice's free planes can polarise. In five junctions with a titanate, barring their moves in the plane changed the r²SCAN line-up by up to 0.05 eV. Relaxed in the DFT code's r²SCAN, eleven alloys' lattice constants lay from 0.1% below to 0.8% above the interpolated ones, so an alloy's strains can be out by that much. Two B cations in equal amounts are in rock-salt order, whose gap may be far from a random alloy's. The layers share an AO plane at one interface and a BO₂ plane at the other, and the barriers are the mean of the two. Those planes leave no charge even where the cations' valences differ, so any electron gas is left out.", "definitions": "The barrier for electrons is the second layer's conduction edge less the first's, and that for holes is the first's valence edge less the second's. Of the four methods, the last is the result, and the only one that the check against measurements speaks of. The substrate only sets the lattice in the plane. Strain is positive under tension, against a lattice that in an alloy is interpolated linearly between calculated ones.", "barriers_from_the_first_layer_into_the_second_eV": {"r²SCAN": {"electrons": -2.846, "holes": -0.457}, "HSE06": {"electrons": -2.93, "holes": -0.764}, "dielectric-dependent hybrid": {"electrons": -3.223, "holes": -1.151}, "that hybrid with spin–orbit coupling": {"electrons": -3.251, "holes": -1.14}}, "calculated_alignment": "straddling (type I)", "layers": [{"material": "YGa₀.₅Sc₀.₅O₃", "is_an_ordered_model_of_an_alloy": true, "strains_along_the_cell_vectors_in_the_plane_percent": [0.91, 0.91], "principal_strains_in_the_plane_percent": [0.91, 0.91], "strain_along_the_growth_percent": -0.79, "mean_bonds_A": {"Ga–O": 2.001, "Sc–O": 2.093}, "mean_B_O_B_angles_degrees": {"in the plane": 144.6, "across the plane": 140.4}, "electronic_permittivity_r2scan": 4.29, "share_of_exact_exchange": 0.233, "orbitals_of_the_edges_r2scan": {"valence": {"O 2p": 0.983, "Y 4d": 0.011}, "conduction": {"O 2s": 0.024, "O 2p": 0.063, "Ga 4p": 0.018, "Sc 3d": 0.528, "Y 4d": 0.365}}, "gap_eV": {"r²SCAN": 5.147, "HSE06": 6.352, "dielectric-dependent hybrid": 6.94, "that hybrid with spin–orbit coupling": 6.935}, "structure_before_relaxing_A": {"symbols": ["O", "O", "O", "O", "O", "O", "O", "O", "O", "O", "O", "O", "Ga", "Sc", "Sc", "Ga", "Y", "Y", "Y", "Y"], "cell": [[5.524, 0.0, 0.0], [0.0, 5.524, 0.0], [0.0, 0.0, 7.699878]], "positions": [[1.2429, 1.5191, -0.192482], [4.0049, 1.2429, 0.192482], [1.5191, 4.2811, -0.192482], [4.2811, 4.0049, 0.192482], [0.276221, 0.0, 1.924969], [2.485779, 2.762, 1.924969], [1.2429, 1.5191, 4.042421], [4.0049, 1.2429, 3.657457], [1.5191, 4.2811, 4.042421], [4.2811, 4.0049, 3.657457], [-0.276221, 0.0, 5.774908], [3.038221, 2.762, 5.774908], [0.0, 0.0, 0.0], [2.762, 2.762, 0.0], [0.0, 0.0, 3.849939], [2.762, 2.762, 3.849939], [2.762, 0.0, 1.924969], [0.0, 2.762, 1.924969], [2.762, 0.0, 5.774908], [0.0, 2.762, 5.774908]]}, "structure_after_relaxing_A": {"symbols": ["O", "O", "O", "O", "O", "O", "O", "O", "O", "O", "O", "O", "Ga", "Sc", "Sc", "Ga", "Y", "Y", "Y", "Y"], "cell": [[5.524, 0.0, 0.0], [0.0, 5.524, 0.0], [0.056218, 0.0, 7.681073]], "positions": [[1.098501, 1.654468, 7.225796], [3.893617, 1.059665, 0.466968], [1.686601, 4.464335, 7.214105], [4.481717, 3.869532, 0.455277], [0.660658, 0.244962, 1.866377], [2.129451, 3.006962, 1.97416], [1.159726, 1.702335, 4.307505], [3.832392, 1.107532, 3.38526], [1.747825, 4.416468, 4.295814], [4.420492, 3.821665, 3.373568], [4.91956, -0.244962, 5.814696], [3.450767, 2.517038, 5.706914], [0.0, -0.0, -0.0], [2.762, 2.762, -0.0], [0.028109, -0.0, 3.840537], [2.790109, 2.762, 3.840537], [2.851963, -0.319073, 1.941207], [-0.061854, 2.442927, 1.899329], [2.728255, 0.319073, 5.739866], [0.118071, 3.081073, 5.781744]]}}, {"material": "PbSn₀.₂₅Ti₀.₇₅O₃", "is_an_ordered_model_of_an_alloy": true, "strains_along_the_cell_vectors_in_the_plane_percent": [-1.59, -1.59], "principal_strains_in_the_plane_percent": [-1.59, -1.59], "strain_along_the_growth_percent": 1.73, "mean_bonds_A": {"Sn–O": 2.045, "Ti–O": 1.967}, "mean_B_O_B_angles_degrees": {"in the plane": 166.3, "across the plane": 177.2}, "electronic_permittivity_r2scan": 6.96, "share_of_exact_exchange": 0.144, "orbitals_of_the_edges_r2scan": {"valence": {"O 2p": 0.721, "Pb 6s": 0.272}, "conduction": {"Ti 3d": 0.999}}, "gap_eV": {"r²SCAN": 1.844, "HSE06": 2.658, "dielectric-dependent hybrid": 2.567, "that hybrid with spin–orbit coupling": 2.545}, "structure_before_relaxing_A": {"symbols": ["O", "O", "O", "O", "O", "O", "O", "O", "O", "O", "O", "O", "Sn", "Ti", "Ti", "Ti", "Pb", "Pb", "Pb", "Pb"], "cell": [[5.524, 0.0, 0.0], [0.0, 5.524, 0.0], [0.0, 0.0, 8.01449]], "positions": [[1.2429, 1.5191, -0.200362], [4.0049, 1.2429, 0.200362], [1.5191, 4.2811, -0.200362], [4.2811, 4.0049, 0.200362], [0.276201, 0.0, 2.003623], [2.485799, 2.762, 2.003623], [1.2429, 1.5191, 4.207607], [4.0049, 1.2429, 3.806883], [1.5191, 4.2811, 4.207607], [4.2811, 4.0049, 3.806883], [-0.276201, 0.0, 6.010868], [3.038201, 2.762, 6.010868], [0.0, 0.0, 0.0], [2.762, 2.762, 0.0], [0.0, 0.0, 4.007245], [2.762, 2.762, 4.007245], [2.762, 0.0, 2.003623], [0.0, 2.762, 2.003623], [2.762, 0.0, 6.010868], [0.0, 2.762, 6.010868]]}, "structure_after_relaxing_A": {"symbols": ["O", "O", "O", "O", "O", "O", "O", "O", "O", "O", "O", "O", "Sn", "Ti", "Ti", "Ti", "Pb", "Pb", "Pb", "Pb"], "cell": [[5.524, 0.0, 0.0], [0.0, 5.524, 0.0], [0.002376, -0.01228, 8.075536]], "positions": [[1.173241, 1.648307, 8.051993], [3.863513, 1.17117, 0.033345], [1.662863, 4.34055, 8.042191], [4.353134, 3.863413, 0.023543], [0.051398, -0.014457, 2.069927], [2.716664, 2.770537, 2.031168], [1.467087, 1.291171, 4.059481], [4.227836, 1.459694, 4.004623], [1.29854, 4.052026, 4.070913], [4.059289, 4.220549, 4.016055], [5.474978, 0.002177, 6.005609], [2.809712, 2.741183, 6.044368], [0.0, -0.0, 0.0], [2.762, 2.762, 0.0], [0.001188, -0.00614, 4.037768], [2.763188, 2.75586, 4.037768], [2.754534, -0.010751, 2.071488], [0.013928, 2.759021, 2.070846], [2.771842, -0.001529, 6.004048], [-0.011552, 2.752699, 6.00469]]}}], "superlattice": {"thicknesses_A": {"PbSn₀.₂₅Ti₀.₇₅O₃": 22.2, "YGa₀.₅Sc₀.₅O₃": 25.0}, "atoms_held": [1, 3, 6, 8, 11, 14, 17, 20, 23, 26, 29, 31, 34, 36, 39, 42, 45, 48, 51, 53, 56, 59, 63, 66, 70, 73, 76, 79, 82, 85, 89, 92, 95, 98, 102, 105, 108, 111, 115, 118], "structure_before_relaxing_A": {"symbols": ["O", "O", "O", "O", "O", "O", "O", "O", "O", "O", "O", "O", "O", "O", "O", "O", "O", "O", "O", "O", "O", "O", "O", "O", "O", "O", "O", "O", "O", "O", "O", "O", "O", "Sn", "Sn", "Sn", "Ti", "Ti", "Ti", "Ti", "Ti", "Ti", "Ti", "Ti", "Pb", "Pb", "Pb", "Pb", "Pb", "Pb", "Pb", "Pb", "Pb", "Pb", "Pb", "O", "O", "O", "O", "O", "O", "O", "O", "O", "O", "O", "O", "O", "O", "O", "O", "O", "O", "O", "O", "O", "O", "O", "O", "O", "O", "O", "O", "O", "O", "O", "O", "O", "O", "O", "O", "O", "O", "O", "Ga", "Ga", "Ga", "Sc", "Sc", "Sc", "Sc", "Sc", "Sc", "Sc", "Ga", "Ga", "Ga", "Y", "Y", "Y", "Y", "Y", "Y", "Y", "Y", "Y", "Y", "Y", "Y", "Y"], "cell": [[5.524, 0.0, 0.0], [0.0, 5.524, 0.0], [0.189242, -0.03377, 47.171211]], "positions": [[1.360108, 1.626817, 47.147668], [1.173241, 1.648307, 8.051993], [1.175617, 1.636027, 16.127529], [3.865889, 1.15889, 8.108881], [3.868265, 1.14661, 16.184417], [1.84973, 4.31906, 47.137866], [1.662863, 4.34055, 8.042191], [1.665239, 4.32827, 16.117727], [4.35551, 3.851133, 8.099079], [4.357886, 3.838853, 16.174615], [0.051398, 5.509543, 2.069927], [0.053774, 5.497263, 10.145463], [5.58015, 5.484983, 18.220999], [2.716664, 2.770537, 2.031168], [2.71904, 2.758257, 10.106704], [2.721416, 2.745977, 18.18224], [1.467087, 1.291171, 4.059481], [1.469463, 1.278891, 12.135017], [1.471839, 1.266611, 20.210553], [4.227836, 1.459694, 4.004623], [4.230212, 1.447414, 12.080159], [4.232588, 1.435134, 20.155695], [1.29854, 4.052026, 4.070913], [1.300916, 4.039746, 12.146449], [1.303292, 4.027466, 20.221985], [4.059289, 4.220549, 4.016055], [4.061665, 4.208269, 12.091591], [4.064041, 4.195989, 20.167127], [5.474978, 0.002177, 6.005609], [5.477354, 5.513897, 14.081145], [2.809712, 2.741183, 6.044368], [2.812088, 2.728903, 14.119904], [2.814464, 2.716623, 22.19544], [0.0, 0.0, 0.0], [5.526376, 5.51172, 8.075536], [5.528752, 5.49944, 16.151072], [2.764376, 2.74972, 8.075536], [2.766752, 2.73744, 16.151072], [5.525188, 5.51786, 4.037768], [5.527564, 5.50558, 12.113304], [5.52994, 5.4933, 20.18884], [2.763188, 2.75586, 4.037768], [2.765564, 2.74358, 12.113304], [2.76794, 2.7313, 20.18884], [2.754534, 5.513249, 2.071488], [2.75691, 5.500969, 10.147024], [2.759286, 5.488689, 18.22256], [0.013928, 2.759021, 2.070846], [5.540304, 2.746741, 10.146382], [5.54268, 2.734461, 18.221918], [2.771842, -0.001529, 6.004048], [2.774218, 5.510191, 14.079584], [5.512448, 2.752699, 6.00469], [5.514824, 2.740419, 14.080226], [5.5172, 2.728139, 22.155762], [1.062872, 1.620698, 23.672715], [1.11909, 1.620698, 31.353788], [1.175308, 1.620698, 39.034861], [3.914206, 1.025895, 24.59496], [3.970424, 1.025895, 32.276033], [4.026642, 1.025895, 39.957106], [3.893617, 1.059665, 0.466968], [1.650972, 4.430565, 23.661024], [1.70719, 4.430565, 31.342097], [1.763408, 4.430565, 39.02317], [4.502306, 3.835762, 24.583269], [4.558524, 3.835762, 32.264342], [4.614742, 3.835762, 39.945415], [4.481717, 3.869532, 0.455277], [0.681247, 0.211192, 25.994369], [0.737465, 0.211192, 33.675442], [0.793683, 0.211192, 41.356515], [2.15004, 2.973192, 26.102152], [2.206258, 2.973192, 33.783225], [2.262476, 2.973192, 41.464298], [1.180315, 1.668565, 28.435497], [1.236533, 1.668565, 36.11657], [1.292751, 1.668565, 43.797643], [3.852981, 1.073762, 27.513252], [3.909199, 1.073762, 35.194325], [3.965417, 1.073762, 42.875398], [1.768414, 4.382698, 28.423806], [1.824632, 4.382698, 36.104879], [1.88085, 4.382698, 43.785952], [4.441081, 3.787895, 27.50156], [4.497299, 3.787895, 35.182633], [4.553517, 3.787895, 42.863706], [4.883931, 5.245268, 22.261615], [4.940149, 5.245268, 29.942688], [4.996367, 5.245268, 37.623761], [5.052585, 5.245268, 45.304834], [3.471356, 2.483268, 29.834906], [3.527574, 2.483268, 37.515979], [3.583792, 2.483268, 45.197052], [5.544589, 5.49023, 24.127992], [5.600807, 5.49023, 31.809065], [5.657025, 5.49023, 39.490138], [2.782589, 2.72823, 24.127992], [2.838807, 2.72823, 31.809065], [2.895025, 2.72823, 39.490138], [2.762, 2.762, -0.0], [5.572698, 5.49023, 27.968529], [5.628916, 5.49023, 35.649602], [5.685134, 5.49023, 43.330675], [2.810698, 2.72823, 27.968529], [2.866916, 2.72823, 35.649602], [2.923134, 2.72823, 43.330675], [2.872552, 5.171157, 26.069199], [2.92877, 5.171157, 33.750272], [2.984988, 5.171157, 41.431345], [5.482735, 2.409157, 26.027321], [5.538953, 2.409157, 33.708394], [5.595171, 2.409157, 41.389467], [2.692626, 0.285303, 22.186785], [2.748844, 0.285303, 29.867858], [2.805062, 0.285303, 37.548931], [2.86128, 0.285303, 45.230004], [0.13866, 3.047303, 29.909736], [0.194878, 3.047303, 37.590809], [0.251096, 3.047303, 45.271882]]}, "structure_after_relaxing_A": {"symbols": ["O", "O", "O", "O", "O", "O", "O", "O", "O", "O", "O", "O", "O", "O", "O", "O", "O", "O", "O", "O", "O", "O", "O", "O", "O", "O", "O", "O", "O", "O", "O", "O", "O", "Sn", "Sn", "Sn", "Ti", "Ti", "Ti", "Ti", "Ti", "Ti", "Ti", "Ti", "Pb", "Pb", "Pb", "Pb", "Pb", "Pb", "Pb", "Pb", "Pb", "Pb", "Pb", "O", "O", "O", "O", "O", "O", "O", "O", "O", "O", "O", "O", "O", "O", "O", "O", "O", "O", "O", "O", "O", "O", "O", "O", "O", "O", "O", "O", "O", "O", "O", "O", "O", "O", "O", "O", "O", "O", "O", "Ga", "Ga", "Ga", "Sc", "Sc", "Sc", "Sc", "Sc", "Sc", "Sc", "Ga", "Ga", "Ga", "Y", "Y", "Y", "Y", "Y", "Y", "Y", "Y", "Y", "Y", "Y", "Y", "Y"], "cell": [[5.524, 0.0, 0.0], [0.0, 5.524, 0.0], [0.189242, -0.03377, 47.171211]], "positions": [[1.273364, 1.583053, 46.654829], [1.173241, 1.648307, 8.051993], [1.204553, 1.591745, 16.075246], [3.865889, 1.15889, 8.108881], [3.886392, 1.162956, 16.221534], [1.776101, 4.379125, 46.634007], [1.662863, 4.34055, 8.042191], [1.632233, 4.286526, 16.051263], [4.35551, 3.851133, 8.099079], [4.340162, 3.840151, 16.21709], [0.193689, 5.460488, 2.063648], [0.053774, 5.497263, 10.145463], [5.721214, 5.379091, 18.238181], [2.578037, 2.647019, 2.124604], [2.71904, 2.758257, 10.106704], [2.585781, 2.701433, 18.19878], [1.38935, 1.295934, 4.180671], [1.469463, 1.278891, 12.135017], [1.290103, 1.375496, 20.441529], [4.120674, 1.283084, 3.98733], [4.230212, 1.447414, 12.080159], [3.986527, 1.145768, 20.020159], [1.349072, 4.064028, 4.159165], [1.300916, 4.039746, 12.146449], [1.618901, 4.28407, 20.535914], [4.160087, 4.048675, 3.970469], [4.061665, 4.208269, 12.091591], [4.304728, 3.930408, 20.02457], [5.398352, -0.091872, 6.019449], [5.477354, 5.513897, 14.081145], [2.860527, 2.682264, 6.076382], [2.812088, 2.728903, 14.119904], [3.102557, 2.516714, 22.060362], [-0.05881, 0.021942, -0.008388], [5.526376, 5.51172, 8.075536], [5.51916, 5.497584, 16.168184], [2.764376, 2.74972, 8.075536], [2.728834, 2.744735, 16.136395], [5.543144, 5.590646, 4.064288], [5.527564, 5.50558, 12.113304], [5.4461, 5.588023, 20.275753], [2.728067, 2.837161, 4.060135], [2.765564, 2.74358, 12.113304], [2.800984, 2.861824, 20.194886], [2.771108, 5.677696, 2.156807], [2.75691, 5.500969, 10.147024], [2.704351, 5.599734, 18.200244], [-0.040133, 2.871457, 2.166012], [5.540304, 2.746741, 10.146382], [5.500445, 2.816876, 18.175532], [2.792432, 0.109765, 6.041459], [2.774218, 5.510191, 14.079584], [5.471095, 2.847378, 6.038256], [5.514824, 2.740419, 14.080226], [5.593631, 2.887113, 22.220522], [1.220021, 1.506079, 23.750619], [1.11909, 1.620698, 31.353788], [1.174463, 1.622457, 39.019349], [4.026827, 1.078396, 24.545668], [3.970424, 1.025895, 32.276033], [4.022285, 1.024167, 39.930052], [3.707135, 0.968487, 0.150913], [1.767163, 4.479708, 23.696167], [1.70719, 4.430565, 31.342097], [1.764287, 4.429054, 39.008879], [4.533316, 3.892991, 24.575735], [4.558524, 3.835762, 32.264342], [4.613095, 3.833886, 39.920052], [4.561279, 3.729048, 0.175577], [0.71145, 0.201906, 26.025135], [0.737465, 0.211192, 33.675442], [0.797021, 0.211278, 41.303395], [2.176577, 2.989643, 26.089859], [2.206258, 2.973192, 33.783225], [2.256421, 2.97362, 41.430594], [1.192565, 1.67578, 28.42879], [1.236533, 1.668565, 36.11657], [1.282148, 1.663007, 43.737007], [3.874022, 1.089495, 27.482245], [3.909199, 1.073762, 35.194325], [3.962287, 1.07687, 42.833349], [1.772621, 4.375964, 28.440397], [1.824632, 4.382698, 36.104879], [1.87884, 4.391506, 43.721187], [4.452187, 3.79529, 27.492847], [4.497299, 3.787895, 35.182633], [4.558101, 3.780613, 42.816201], [5.010554, 5.464465, 22.144137], [4.941012, 5.247388, 29.943117], [4.996367, 5.245268, 37.623761], [5.050511, 5.251813, 45.183623], [3.480767, 2.480449, 29.832267], [3.527574, 2.483268, 37.515979], [3.537338, 2.516759, 45.13565], [5.631195, 5.469747, 24.148663], [5.600807, 5.49023, 31.809065], [5.654808, 5.490202, 39.463843], [2.8043, 2.731728, 24.131175], [2.838807, 2.72823, 31.809065], [2.893728, 2.728154, 39.470559], [2.781439, 2.818952, -0.001457], [5.587712, 5.490994, 27.971047], [5.628916, 5.49023, 35.649602], [5.693691, 5.480708, 43.247936], [2.825652, 2.741487, 27.964706], [2.866916, 2.72823, 35.649602], [2.910104, 2.739993, 43.282443], [2.908846, 5.199674, 26.015282], [2.92877, 5.171157, 33.750272], [2.98307, 5.169481, 41.396348], [5.505899, 2.410797, 26.035955], [5.538953, 2.409157, 33.708394], [5.593, 2.405482, 41.350307], [2.700052, 0.262892, 22.128513], [2.752372, 0.28563, 29.869025], [2.805062, 0.285303, 37.548931], [2.858179, 0.326198, 45.167999], [0.147713, 3.049788, 29.907377], [0.194878, 3.047303, 37.590809], [0.215669, 3.028, 45.191856]]}}, "run_times": ["r²SCAN relaxation of a strained layer in the DFT code, 4 runs (20 atoms): 55 to 79 s each on 16 vCPUs (AMD EPYC, Intel Xeon).", "r²SCAN bands and permittivity of a strained layer in the DFT code, 2 runs (20 atoms): 102 to 126 s each on 16 vCPUs (AMD EPYC, Intel Xeon).", "r²SCAN, HSE06, dielectric-dependent hybrid and spin–orbit levels of a strained layer in the DFT code, 2 runs (20 atoms): 189 to 224 s each on 16 vCPUs (AMD EPYC, Intel Xeon).", "r²SCAN relaxation of the superlattice (120 atoms): 299 s on 16 vCPUs (Intel Xeon)."]}